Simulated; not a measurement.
{"property": "XPS core-level shifts at a defect", "host": "α-quartz SiO₂", "formula": "SiO2", "space_group": "P3_221", "defect": "C on a site of O next to N on a site of O", "symbol": "C_O–N_O(+1)", "charge": 1, "series": ["Core-level shifts of C in α-quartz SiO₂", "Core-level shifts of N in α-quartz SiO₂", "Core-level shifts of the host's atoms around a guest on a site of O next to N on a site of O in α-quartz SiO₂"], "method": "Every value is calculated by DFT, and not measured, in the plane-wave PAW program VASP 6.6.1. The cell has 144 sites, on a lattice from r²SCAN in our DFT code, with one mean-value k-point, a cutoff of 410 eV and the PAW files C, N, O and Si_GW. The start is the lowest state of this charge in an earlier search of many sites, shapes and spins, in r²SCAN and HSE06. Its relaxation is in the meta-GGA r²SCAN, as a closed shell. That state's bonds, charges and core levels are used to choose at most three atoms, within 5.5 Å of the defect. On that structure, r²SCAN, the screened hybrid HSE06 and the GGA PBEsol give each one's binding energy as the difference of two total energies (ΔSCF), without and with a whole core hole. Its electron leaves the cell, the valence electrons relax, and the atoms and the other core electrons are held. The hole has no spin, and there is no spin–orbit coupling. Such an energy holds a constant of the PAW file, so only its shift is given, from a reference in the same supercell. Our own code aligns each cell with the perfect one by its far atoms' core levels, and takes out the potential of a charged defect's images, as Kumagai and Oba's point charges (Phys. Rev. B 89, 195205) in the crystal's calculated static permittivity. Bader charges are from critic2, with the smooth valence density summed in the whole density's basins, so they can differ from all-electron ones. The warm-ups start from neutral atoms' density, which in a charged cell draws a harmless warning from VASP's mixer (BRMIX).", "definitions": "A positive shift is to a higher binding energy. It's that between two peaks of one sample, with one Fermi level, in the limit of few defects. A defect that moves the Fermi level also moves all the peaks together, which isn't counted. A charged defect's own potential is counted, with no screening by free carriers or by a nearby defect of the other sign. The initial-state part is from the Kohn–Sham core level in the ground state, and the screening part is the rest, which is negative where the electrons screen the hole better than at the reference. The final state is the one that an SCF with a closed shell reached, and there are no satellites, widths or intensities. Few atoms lie beside a dilute defect, so a shift doesn't show that its peak could be seen. A small v is a vacancy.", "lab_check": "This method missed its lab check, whose mark was a mean miss of 25%. On 36 shifts of a host's atom with one or two known bonds changed, r²SCAN's mean miss was 0.63 eV, or 56% of the measured shifts' mean size (59% in HSE06 and 52% in PBEsol). Of the 34 that were measured at 0.3 eV or more, it gave 33 the right sign and 1 almost no shift, but it gave the smaller shift of Si–H in silicon the wrong sign. All are lines of O, C, Si, Ge or As, so no metal's line was checked, and none was measured at a lone defect in a bulk crystal. They are of the same bond at a surface, at an interface or in a film, where its strain, screening and charge differ. Our shift was too large in 13 of the 14 where our defect was charged (mostly O–H), and too small in 15 of the 22 where it was neutral. On 6 shifts between two forms of a guest, mostly in heavily doped or implanted samples, r²SCAN's mean miss was 2.55 eV (89%), with every sign right. Most of that miss is from two shifts in SiO₂ between forms of opposite charge, which it made about 2.5 times too large.", "known_error": "In our tests in r²SCAN, a cell about twice as large moved 35 shifts at 16 charged defects by a mean 0.02 eV (1.5% of their mean size) and at most 0.08, and 12 shifts at 6 neutral ones by a mean 0.04 eV (6%) and at most 0.15, at a deep defect in silicon. A cutoff of 600 eV with harder PAW files for the light elements moved 20 shifts by a mean 0.01 eV (0.7%). Like atoms' core levels in the perfect cells differ by up to 0.04 eV, and mostly by under 0.01, so a shift of under 0.1 eV means little. Searching 61 defects again, with three times the random moves, found a lower state at 7 of their 183 stable charges (4%).", "notes": ["In our tests on a few gas molecules, the frozen core of this PAW file for Si made Si 2p shifts about 10% larger than all-electron ΔSCF's in PySCF with bonds to F or Cl, and about 20% with bonds to O."], "lines": [{"line": "C 1s", "atom": "C1", "which": "the defect's own C", "neighbours_in_r²SCAN": "1 N at 1.33 Å and 2 Si at 1.94 to 1.96 Å", "Bader_charge_in_r²SCAN_e": -0.46, "against": "the line of C_Si(0) in the same crystal", "note": "With the hole the lowest empty level lies only 0.04 eV in r²SCAN and 0.03 eV in PBEsol above the highest filled one, at this k-point, and the far atoms feel only part of the charge that they do of a hole in the perfect crystal (64% in r²SCAN and 55% in PBEsol). So some charge may have fallen towards that hole, or another final state may lie close by, and this shift is less sure.", "shift_eV": {"r²SCAN": -4.7, "HSE06": -4.45, "PBEsol": -4.53}, "agreement_between_methods": "The three methods agree on the sign. They span 0.25 eV, or 5% of their mean size.", "parts_in_r²SCAN_eV": {"initial_state": -3.35, "screening": -1.35}, "alignment_and_images_included_in_r²SCAN_eV": 0.8, "reference_sites_in_r²SCAN": [{"neighbours": "4 O at 1.39 to 1.40 Å", "Bader_charge_e": 2.32}]}, {"line": "N 1s", "atom": "N2", "which": "the defect's own N", "neighbours_in_r²SCAN": "1 C at 1.33 Å and 2 Si at 1.84 to 1.89 Å", "Bader_charge_in_r²SCAN_e": -1.73, "against": "the line of N_O(-1) in the same crystal", "note": "With the hole the lowest empty level lies only 0.13 eV in PBEsol above the highest filled one, at this k-point. So some charge may have fallen towards that hole, or another final state may lie close by, and this shift is less sure.", "shift_eV": {"r²SCAN": 6.96, "HSE06": 7.14, "PBEsol": 6.73}, "agreement_between_methods": "The three methods agree on the sign. They span 0.41 eV, or 6% of their mean size.", "parts_in_r²SCAN_eV": {"initial_state": 7.34, "screening": -0.38}, "alignment_and_images_included_in_r²SCAN_eV": 1.48, "reference_sites_in_r²SCAN": [{"neighbours": "2 Si at 1.62 Å", "Bader_charge_e": -2.23}]}, {"line": "Si 2p", "atom": "Si4", "which": "the Si whose bonds the defect changes most, or one of several such, which is on or near a site of its own, 1.9 Å from the nearest part of the defect", "neighbours_in_r²SCAN": "3 O at 1.60 to 1.62 Å and 1 N at 1.89 Å", "Bader_charge_in_r²SCAN_e": 3.18, "against": "the line of Si in the perfect crystal", "shift_eV": {"r²SCAN": 1.31, "HSE06": 1.37, "PBEsol": 1.29}, "agreement_between_methods": "The three methods agree on the sign. They span 0.08 eV, or 6% of their mean size.", "parts_in_r²SCAN_eV": {"initial_state": 1.62, "screening": -0.31}, "alignment_and_images_included_in_r²SCAN_eV": 0.72, "reference_sites_in_r²SCAN": [{"neighbours": "4 O at 1.61 to 1.62 Å", "Bader_charge_e": 3.23}]}], "structure_in_r²SCAN": {"shape": "One C lies between the sites, with 1 N at 1.33 Å and 2 Si at 1.94 to 1.96 Å. One N lies 0.64 Å from a 2-fold site of O, with 1 C at 1.33 Å and 2 Si at 1.84 to 1.89 Å. A 2-fold site of O is empty, 1.46 Å from the C and 2.77 Å from the N. Those two atoms are 1.33 Å apart.", "largest_force_eV_per_Å": 0.02, "triplet_above_the_closed_shell_at_this_structure_and_k_point_eV": 2.39, "nearest_and_most_shifted_atoms": {"columns": "atom, x, y and z (Å from the defect's middle), Bader charge (e), and initial-state shift (eV; C 1s, N 1s, O 1s and Si 2p) from its own site in the perfect crystal, or for one of the defect's own atoms from its reference", "rows": ["C1 -0.064 -0.070 -0.103 -0.46 -3.35", "N2 -1.146 -0.488 0.557 -1.73 +7.34", "Si3 -0.634 -1.275 2.141 +3.18 +1.31", "Si4 -2.964 -0.636 0.072 +3.18 +1.62", "Si5 -0.174 1.136 -1.617 +3.13 +1.06", "Si6 1.516 -1.113 0.418 +3.10 +1.10", "O7 1.177 1.679 -2.345 -1.61 +1.16", "O8 2.920 -0.509 0.920 -1.61 +1.08", "O9 0.810 -1.845 1.696 -1.60 +1.27", "O10 1.734 -2.003 -0.902 -1.60 +1.20", "O11 -1.002 0.206 -2.623 -1.60 +1.06", "O12 -2.927 -1.889 -0.922 -1.60 +1.12", "O13 -0.601 -0.068 3.194 -1.61 +1.25", "O14 -0.969 2.401 -1.030 -1.61 +1.07", "O15 -1.620 -2.432 2.577 -1.61 +1.21", "O16 -3.451 0.703 -0.647 -1.61 +1.12", "O17 -3.924 -0.979 1.329 -1.61 +1.25"]}, "references": {"C_Si(0)": "One C lies on a 4-fold site of Si, with 4 O at 1.39 to 1.40 Å.", "N_O(-1)": "One N lies on a 2-fold site of O, with 2 Si at 1.62 Å."}, "primitive_cell_Å": ["4.9192 0.0000 0.0000", "-2.4596 4.2602 0.0000", "0.0000 0.0000 5.4160"], "supercell_matrix": [[-2, 1, 0], [-2, -3, 0], [2, 1, 2]], "nearest_image_Å": 13}, "run_times": ["r²SCAN relaxation in VASP, with core levels and a triplet's single point, 3 runs (144 atoms): 675 to 1,890 s each on 16 vCPUs (AMD EPYC).", "r²SCAN relaxation of the perfect cell in VASP, with core levels and Bader charges (144 atoms): 271 s on 16 vCPUs (Intel Xeon).", "r²SCAN single point in VASP, and its Bader charges in critic2, 4 runs (144 atoms): 145 to 196 s each on 16 vCPUs (AMD EPYC).", "r²SCAN single points without a core hole and with each, in VASP, from a semilocal warm-up, 5 runs (144 atoms): 248 to 1,329 s each on 16 vCPUs (AMD EPYC, Intel Xeon).", "HSE06 single point without a core hole, in VASP, from a semilocal warm-up, 4 runs (144 atoms): 331 to 608 s each on 16 vCPUs (AMD EPYC).", "HSE06 single point with a core hole, in VASP, from a semilocal warm-up, 7 runs (144 atoms): 411 to 1,044 s each on 16 vCPUs (AMD EPYC, Intel Xeon).", "PBEsol single points without a core hole and with each, in VASP, from a semilocal warm-up, 5 runs (144 atoms): 152 to 757 s each on 16 vCPUs (AMD EPYC, Intel Xeon).", "PBEsol single point without a core hole, in VASP, from a semilocal warm-up (144 atoms): 74 s on 16 vCPUs (Intel Xeon)."]}